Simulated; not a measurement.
{"formula": "Te", "space_group": "Pm-3m", "property": "band gap", "method": {"name": "HSE06, without phonons or spin–orbit coupling", "program": "dft", "known_error": "In our tests HSE06 closed several narrow gaps, of up to 0.3 eV, and an optical one of 0.75 eV. A zero can also be false where the real crystal has a lower symmetry."}, "notes": ["The calculation keeps the crystal's symmetry, so it could miss a gap that needs orbitals or charges to order, or atoms to pair."], "values": {"band_gap_eV": 0.0, "band_gap_with_spin_orbit_eV": null}, "measured": ["Measured on Te (P3121): band gap 0.34 eV (300 K).", "Measured on Te (hexagonal, P3121): band gap 0.33 eV.", "Measured on Te (phase not stated): band gap 0.34 eV (4.2 K)."], "structure": {"cell": {"a": 3.172}, "sites": [["Te", "1a", 0, 0, 0]], "relaxed_in": "r²SCAN+rVV10", "starting_structure": "a calculated one from the Alexandria database"}, "ground_state": {"method": "r²SCAN+rVV10", "program": "dft", "energy_above_hull_meV_per_atom": 67, "band_gap_eV": 0.0, "band_gap_with_spin_orbit_eV": 0.0, "magnetic_order": "none"}, "notes_on_the_results": {"notes": ["HSE06 with spin–orbit coupling wasn't run, since so plain a metal would have no gap with it either.", "The remaining notes are on the crystal's structure and ground state.", "The crystal lies 67 meV per atom above another structure of this formula, a measured one (COD 9008580) in space group P3_221, whose strongest bonds, judged by their lengths, form chains."]}, "run_times": {"this_property": ["HSE06 single point with band energies (1 atom, 500 k-points, bands at 7 k-points): 18 s on 16 vCPUs (AMD EPYC)."]}}